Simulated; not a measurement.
{"formula": "Ba2Ti4O9F2", "space_group": "C2/m", "property": "point defect", "of": {"defect": "Nb on Ti's site", "site": ["Ti", "4i", 0.1182, 0, 0.5467]}, "method": {"name": "HSE06 supercell at one k-point, with the atoms held where r²SCAN left them after a search in PBEsol, and corrected for its size", "program": "VASP 6.6.1, with our DFT code for the band gap and the permittivities, and pydefect 0.10.1 for the correction"}, "notes": ["Charges from +1 to −1 were calculated, in a supercell of 85 atoms whose images lie 10.4 Å apart. There, at one mean-value k-point, away from Γ, VASP relaxed eleven defect structures with PBEsol, and then, with r²SCAN, the best at each charge that the defect held. A relaxation stops, often at its first step in the second functional, once it is predicted to gain under 4 meV more in the first or 8 meV in the second, and that gain is counted. One that runs out of steps may have up to 50 meV left. The size correction (after Kumagai and Oba) uses a static permittivity of 23 to 61 by axis. Of two sites it is on the one that is lowest at a charge of +1, by 0.04 eV in PBEsol. Its other charges were started only there, and on another site its levels may differ.", "VASP then ran HSE06 on four of the defect's structures and on the perfect cell, with the atoms held. Those are the states that were stable in r²SCAN or might become so, with any other spin that lay lowest in PBEsol but that neither of the two could hold, and the hybrid hasn't tested any other charge. The valence-band top is the perfect cell's highest level, moved by r²SCAN's step from its k-point to the true top, and the gap of 4.1 eV is HSE06's by our DFT code.", "Where Nb has a partly filled d or f shell, its levels are less sure, since its structures and spins come from semilocal functionals, and a hybrid too can misplace such a shell.", "Each charge's spin was chosen at a k-point that splits degenerate levels, and in PBEsol unless another came close there, so a higher one may be the true one. Only the nearest neighbours are listed, so longer bonds may be left out.", "In such a compound of Ti, HSE06's gap may be too wide as well as too narrow, and the levels' depths err with it.", "The remaining notes are on the crystal's structure and ground state.", "The gap in r²SCAN is typically 20 to 30% too narrow, by our tests."], "caution": "Some of these results are doubtful; see the notes after them.", "structure": {"cell": {"a": 14.779, "b": 3.906, "c": 10.372, "beta": 133.64}, "sites": [["Ba", "4i", 0.4267, 0, 0.1461], ["Ti", "4i", 0.1182, 0, 0.5467], ["Ti", "4i", 0.1665, 0, 0.2333], ["O", "2a", 0, 0, 0], ["O", "4i", 0.0618, 0, 0.6602], ["O", "4i", 0.1194, 0, 0.35], ["O", "4i", 0.3045, 0, 0.7565], ["O", "4i", 0.3536, 0, 0.4359], ["F", "4i", 0.2154, 0, 0.0759]], "relaxed_in": "r²SCAN", "starting_structure": "a guess, made by putting other elements into another crystal's structure, and relaxing or resizing it with learned potentials"}, "values": {"host_band_gap_eV": 4.11, "stable_charges": null, "transition_levels": [{"charges": "+1/0", "above_valence_band_eV": 3.76, "below_conduction_band_eV": 0.35}, {"charges": "0/-1", "above_valence_band_eV": null, "below_conduction_band_eV": null}]}, "ground_state": {"method": "r²SCAN", "program": "our DFT code", "energy_above_hull_meV_per_atom": 2, "magnetic_order": "none"}, "notes_on_the_results": {"notes": ["The study in r²SCAN has these doubts. At a charge of −1, but for the move of the conduction-band bottom to HSE06's, electrons are bound hardly more deeply than in the perfect crystal, if at all, and may lie on the host. So that charge isn't counted. Whether a charge more negative than +1 is stable isn't known, since that turns on an energy that this method can't give. The hybrid ran only on its structures, so a level beside a charge of −1 isn't settled here either.", "As the Fermi level rises through the gap, the defect's charge seems to go from +1 to 0, then −1. (+1/0) lies 3.76 eV above the valence-band top and 0.35 eV below the conduction-band bottom. (0/−1) isn't settled, and came out 3.87 eV above the valence-band top and 0.24 eV below the conduction-band bottom.", "Counting from the valence-band top, the study from r²SCAN's energies, in the same gap, has (+1/−1) at 3.63 eV. Not all of that study's levels are settled.", "At a charge of +1, it has 6 O at 1.93 to 2.05 Å, where Ti had 6 O at 1.85 to 2.05 Å. At a charge of 0, with one unpaired electron and 53% of the atoms' spin on one Ti, it has 6 O at 1.89 to 2.09 Å, where Ti had 6 O at 1.85 to 2.05 Å. At a charge of −1, it has 6 O at 1.92 to 2.13 Å, where Ti had 6 O at 1.85 to 2.05 Å.", "At a charge of −1, HSE06 leaves a force of 0.7 eV/Å, net of any in the perfect cell, on an atom, so that state might gain up to some tenths of an eV by relaxing."], "on_the_method": {"known_error": "Twenty donors' levels were 0.13 eV from measured ones on average, but the eight deeper than 0.1 eV were 0.3 off and the worst 1.2."}}, "run_times": {"this_property": ["Our DFT code, r²SCAN single point (17 atoms, 48 k-points): 12 s on 4 vCPUs (Intel Xeon).", "Our DFT code, HSE06 single point with band energies (17 atoms, 60 k-points, bands at 6 k-points): 3.1 min on 16 vCPUs (Intel Xeon).", "Our DFT code, r²SCAN single point with band energies (17 atoms, 81 k-points, bands at 4 k-points): 19 s on 4 vCPUs (AMD EPYC).", "Our DFT code, r²SCAN DFPT Γ-point phonons, permittivity and Born charges with their ground state (17 atoms, 48 k-points, further k-points of its own for the field's response): 38 s on 16 vCPUs (Intel Xeon).", "pydefect, finite-size charge corrections, 20 runs: 2 to 6 s each on 4 vCPUs, summing to 68 s.", "Its runs, timed or not, include those on the perfect crystal, and the semilocal search for the defect's structures."]}}